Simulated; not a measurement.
{"formula": "Co2O(PO4)", "space_group": "I4_1/amd", "property": "magnetocrystalline anisotropy and orbital moments", "method": {"name": "r²SCAN with spin–orbit coupling, by second variation with a local stand-in for r²SCAN's exchange–correlation kernel in the spins' response", "program": "dft", "known_error": "On 20 ferromagnetic metals in our tests, given their measured structures and orders, it had the measured easy direction for 15 and the anisotropy constant within a factor of two for 10, but another order can reverse its sign."}, "notes": ["The finest k-mesh has 1,944 points, with 103 empty bands and a smearing of 0.1 eV.", "An element's sites are numbered as they come in the structure.", "The remaining notes are on the crystal's structure and ground state.", "A real form can lie above another if it is made at high pressure or temperature. DFT can also misrank two forms, as r²SCAN puts rutile above anatase, and hcp Co above bcc.", "r²SCAN+U can choose the wrong magnetic order, or give one to a crystal that really has none."], "caution": "The crystal's structure or ground state is in some doubt; see the notes after the results.", "structure": {"origin_choice": 2, "cell": {"a": 5.371, "c": 12.04}, "sites": [["Co", "8c", 0, 0, 0], ["P", "4b", 0, 0.25, 0.375], ["O", "4a", 0, 0.75, 0.125], ["O", "16h", 0, 0.0099, 0.3058]], "relaxed_in": "r²SCAN+U (U = 2.3 eV on Co)", "starting_structure": "a calculated one from the Materials Project"}, "values": {"anisotropy_constant_MJ_per_m3": null}, "ground_state": {"method": "r²SCAN+U", "program": "dft", "energy_above_hull_meV_per_atom": 43, "magnetic_order": "antiferromagnetic"}, "notes_on_the_results": {"notes": ["None of the figures below is given as a value, since it is an oxide or a halide that comes out as a metal, which is often false and then spoils the anisotropy.", "Spin–orbit coupling is added to the collinear state by second variation. In r²SCAN the spin moments within atomic spheres are Co ±2.69, O2 ±0.08 μB. This calculation leaves out the U, so its moments and gap differ from the ground state's.", "The easy axis comes out as c. Spins at right angles to it, along a, cost 0.74 meV per magnetic atom more, so K = 2.73 MJ/m³, to within about 0.04 from the k-points and their smearing.", "Orbital moments within atomic spheres, in second variation, with the spins along c and then along a, and positive where parallel to the atom's spin: Co 0.075 and 0.072 μB.", "In the calculated order, spins are parallel out to 2.69 Å, and opposed in all of the Co–Co pairs at 3.56 Å. The real crystal's pattern can be another.", "The remaining notes are on the crystal's structure and ground state.", "One compound that might be among its lowest competing phases, Co₆(P₃O₁₀)(P₂O₇)₂ (from the Materials Project, space group P2_1/m, with 74 atoms in its primitive cell), went uncalculated, so the energy above the hull may be too low.", "Another structure of this formula, one from the Materials Project in space group C2/c, lies 23 meV per atom below the crystal.", "The crystal comes out as a metal with its U, which suits insulators: a U favours moments, and an order of charges or orbitals that would open a gap can be missed."]}, "run_times": {"this_property": ["r²SCAN single point with force-theorem magnetic anisotropy, 2 runs (16 atoms, 243 k-points, spin-polarised): 36 s and 74 s (1,944-point k-mesh for the non-self-consistent bands) on 16 vCPUs (AMD EPYC).", "pymatgen, Ewald sums of magnetic dipoles: 1 s on 4 vCPUs (AMD EPYC).", "Together these used 29 vCPU-minutes."]}}